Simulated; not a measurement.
{"formula": "La9AlGe3S21", "space_group": "R3", "property": "relaxed structure and formation energy", "method": {"name": "r²SCAN", "program": "dft", "known_error": "On compounds other than oxides and halides in our tests, it missed measured formation enthalpies by 0.06 eV per atom and volumes by 1.6% on average. Its competing phases and elements may have used any of our builds. Put on one zero, their energies agreed within 0.13 meV per atom in nine of ten, but about one magnetic run in fifty ended in another state."}, "notes": ["A learned potential took the relaxation's first steps, and DFT finished it. No distortion of lower symmetry was looked for, except any that an order of spins or orbitals brings, so the crystal may be unstable against one.", "The hull is built from a list of measured and predicted phases of these elements, in the same method. Most of those were relaxed by a learned potential and then loosely by DFT, which in a few left the potential's cell as it was.", "A label such as La1 counts that element's sites, in the structure's order.", "Our list of phases has no other structure of this formula, so none was compared.", "The gap in r²SCAN is typically 20 to 30% too narrow, by our tests."], "caution": "Some of these results are doubtful; see the notes after them.", "values": {"formation_energy_eV_per_atom": -1.919, "energy_above_hull_meV_per_atom": 0, "cohesive_energy_eV_per_atom": 5.23, "band_gap_eV": 2.36, "density_g_per_cm3": 4.42, "volume_Å3_per_atom": 23.97, "magnetic_order": "none", "dimensions_of_bonding": 3, "is_polar": true, "nearest_neighbours_Å": {"Ge–S": 2.18, "Al–S": 2.46, "La–S": 2.81}, "neighbours": {"La1, La3, La4 and La5": "8 S at 2.88 to 3.22 Å", "La2 and La6": "8 S at 2.81 to 3.38 Å", "Al1 and Al2": "6 S at 2.46 to 2.51 Å [AlS₆ octahedron, angles 86 to 94°]", "Ge1 and Ge2": "4 S at 2.18 to 2.23 Å [GeS₄ tetrahedron, angles 103 to 116°]", "S1, S2, S3, S6, S8, S9, S11 and S12": "1 Ge at 2.18 to 2.23 Å and 3 La at 2.90 to 3.16 Å", "S4 and S13": "1 Al at 2.51 Å and 4 La at 2.88 to 3.22 Å", "S5 and S10": "1 Al at 2.46 Å and 4 La (3 at 2.89 to 3.00 and 1 at 3.37 to 3.38 Å)", "S7 and S14": "4 La at 2.81 to 3.10 Å"}, "shortest_distances_of_other_pairs_Å": {"La–Al": 3.59, "La–Ge": 3.68}, "lowest_mixture_of_other_formulas": [{"formula": "La2GeS5", "space_group": "P2_1/c", "share_of_atoms": 0.588, "formation_energy_eV_per_atom": -1.771, "structure_is_from": "the Materials Project"}, {"formula": "La6Al2GeS14", "space_group": "P3", "share_of_atoms": 0.338, "formation_energy_eV_per_atom": -2.016, "structure_is_by_analogy": true}, {"formula": "La2S3", "space_group": "Pnma", "share_of_atoms": 0.073, "formation_energy_eV_per_atom": -2.517, "structure_is_from": "the Materials Project"}], "energy_above_that_mixture_meV_per_atom": -11}, "structure": {"cell": {"a": 17.906, "c": 17.609}, "sites": [["La", "9b", 0.0298, 0.8331, 0], ["La", "9b", 0.0339, 0.8474, 0.6644], ["La", "9b", 0.037, 0.8365, 0.3262], ["La", "9b", 0.1674, 0.4682, 0.4936], ["La", "9b", 0.1697, 0.4671, 0.165], ["La", "9b", 0.1799, 0.4802, 0.8321], ["Al", "3a", 0, 0, 0.4073], ["Al", "3a", 0, 0, 0.9073], ["Ge", "9b", 0.0003, 0.3302, 0.0242], ["Ge", "9b", 0.0043, 0.6695, 0.5243], ["S", "9b", 0.006, 0.3368, 0.9005], ["S", "9b", 0.0078, 0.6683, 0.4005], ["S", "9b", 0.0141, 0.4555, 0.4067], ["S", "9b", 0.0214, 0.8945, 0.8296], ["S", "9b", 0.022, 0.8966, 0.4819], ["S", "9b", 0.0243, 0.4553, 0.0733], ["S", "9b", 0.0257, 0.8791, 0.1589], ["S", "9b", 0.0258, 0.4602, 0.7409], ["S", "9b", 0.1211, 0.7698, 0.9081], ["S", "9b", 0.124, 0.0186, 0.9825], ["S", "9b", 0.1239, 0.7624, 0.2389], ["S", "9b", 0.1256, 0.7748, 0.574], ["S", "9b", 0.128, 0.0248, 0.3294], ["S", "9b", 0.1475, 0.0259, 0.658]], "relaxed_in": "r²SCAN", "before_relaxation": {"source": "a guess, made by putting other elements into another crystal's structure, and relaxing or resizing it with learned potentials", "space_group": "R3", "cell": {"a": 17.911, "c": 17.61}, "sites": [["La", "9b", 0.0283, 0.8322, 0], ["La", "9b", 0.0336, 0.8473, 0.6638], ["La", "9b", 0.0374, 0.8364, 0.3249], ["La", "9b", 0.1671, 0.4683, 0.4922], ["La", "9b", 0.1695, 0.4673, 0.1645], ["La", "9b", 0.1796, 0.4803, 0.832], ["Al", "3a", 0, 0, 0.4062], ["Al", "3a", 0, 0, 0.9062], ["Ge", "9b", 0.0009, 0.3297, 0.0233], ["Ge", "9b", 0.0055, 0.6703, 0.5233], ["S", "9b", 0.0068, 0.337, 0.8994], ["S", "9b", 0.009, 0.6689, 0.3995], ["S", "9b", 0.013, 0.4551, 0.4057], ["S", "9b", 0.021, 0.894, 0.8294], ["S", "9b", 0.022, 0.8966, 0.4803], ["S", "9b", 0.0243, 0.4547, 0.0722], ["S", "9b", 0.0251, 0.8792, 0.1584], ["S", "9b", 0.0255, 0.4608, 0.7405], ["S", "9b", 0.12, 0.7699, 0.9078], ["S", "9b", 0.1238, 0.0179, 0.9809], ["S", "9b", 0.1237, 0.7618, 0.2376], ["S", "9b", 0.1264, 0.776, 0.5733], ["S", "9b", 0.1283, 0.0249, 0.3294], ["S", "9b", 0.147, 0.0257, 0.6571]]}}, "notes_on_the_results": {"notes": ["Through their 8 S, La1 and La3 to La5 each share faces with 2 La and 1 Al, edges with 4 La and 1 Ge, and corners with 6 La and 2 Ge. Through their 8 S, La2 and La6 each share faces with 2 La, edges with 4 La and 1 Ge, and corners with 6 La, 2 Al and 2 Ge. Through its 6 S, each Al shares faces with 6 La, and corners with 6 La. Through its 4 S, each Ge shares edges with 3 La, and corners with 6 La.", "The formation energy is relative to double hcp La, fcc Al, diamond Ge and orthorhombic S₈.", "The relaxed crystal is itself among the listed phases, one built by analogy with a form of Y₉AlGe₃S₂₁.", "No moments survive from a start with parallel spins.", "Whether the band gap is direct is left open, since the calculated cell is nearly 3 copies of a smaller one, whose bands it folds together."]}, "run_times": {"relaxation_and_ground_state": ["The learned potential PET-MAD, first guess at the structure, which DFT may not use (68 atoms): 13 s on 4 vCPUs (Intel Xeon).", "r²SCAN single point, 2 runs (68 atoms): 28 s (2×2×2 k-mesh, spin-polarised) and 53 s (54 k-points) on 16 vCPUs (AMD EPYC).", "r²SCAN relaxation (68 atoms, 2×2×2 k-mesh, 4 steps): 26 s on 16 vCPUs (AMD EPYC).", "r²SCAN single point with band energies, 2 runs (68 atoms, 2×2×2 k-mesh): 45 s (bands at 11 k-points) and 2.4 min (bands at 29 k-points) on 16 vCPUs.", "Together these used 79 vCPU-minutes."]}}